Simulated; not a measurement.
{"guest": "C", "face": "PtSi(011)", "about": "C in place of Si, from the face inwards. That bears on whether it gathers at the face of a growing film of PtSi, or is buried in it. The face was cut from the crystal with a = 5.66, b = 3.63, c = 5.97 Å, with Si outermost.", "method": "Plane-wave PAW DFT in VASP 6.6.1, with its usual datasets at 450 eV. rev-vdW-DF2 made the structures, from the proposals of the learned potential PET-MAD. RPBE, BEEF-vdW and r²SCAN+rVV10 are single points on those, with all lengths scaled to each one's own lattice. The face is an ideal one, in a small cell with no other defect, and energies are electronic unless they say otherwise. The slab is Pt32Si32, 11.3 Å thick with its lowest 20 atoms held, in a cell of 0.79 nm² by 24.9 Å. Its k-mesh is 3×3 for structures and 4×4 shifted for energies, which are extrapolated from a Gaussian smearing of 0.2 eV, and have a dipole correction. The slab's runs have no spin, and each state was tested for a magnet from one start in rev-vdW-DF2. As the clean slab relaxed, an atom moved by 0.34 Å from the ideal cut. Against rev-vdW-DF2's, lengths are +0.7% in RPBE, +0.5% in BEEF-vdW, -0.5% in r²SCAN+rVV10. The guest is counted from CH4 less 2 H2, in the gas, and the atom that it replaces from solid Si, which needn't be in equilibrium with this compound.", "search": "One Si atom was replaced in each of 4 of its planes. At each site, PET-MAD relaxed 32 starts up to 1.5 Å off the site, and DFT the lowest one or two that stayed within 2.4 Å of it and left the other atoms on theirs. Any structure in which whole planes of the film had slid was set aside, even if lower, since these values are for the unfaulted film. The guest may be lower between the atoms, on top of the face, or where a neighbour has filled the site, none of which is sought here, and nor is any barrier.", "known_errors": ["Our check against measurements, mostly quoted ones, had only lone atoms in pure metals, with no halogen and only two on a lattice site. It added the interstitials' zero-point energies. For the deepest H's energy against the enthalpy of solution in the bulk, in 14 cases (H), rev-vdW-DF2 was off by a mean 0.11 eV (24% of their mean size), and by 21% in the changes between them, which met our mark. The first figure is 42% in RPBE, 52% in BEEF-vdW and 23% in r²SCAN+rVV10. For the face's state against the deepest, beside the enthalpy of segregation, in 15 cases (C, S, Si and H), rev-vdW-DF2 was off by a mean 0.29 eV (23% of their mean size), and by 56% in the changes between them, which missed our mark. The first figure is 25% in RPBE, 25% in BEEF-vdW and 30% in r²SCAN+rVV10. Those on a lattice site were off by 0.70 eV (50%) and 0.75 eV (79%), against measurements that we had marked beforehand as weak.", "In random samples, the differences between a case's states and tops moved by a mean 0.01 eV (1% of their mean size) and at most 0.10 eV, in 174 cases, with two more k-points each way in rev-vdW-DF2. Lone atoms' formation energies then moved by a mean 0.01 eV (1% of their mean size) and at most 0.14 eV, in 171 cases. The Bader charges' grid wasn't tested.", "Our DFT code, a second code with its own datasets, differed on the energies between states and tops by a mean 0.02 eV (1% of their mean size) and at most 0.14 eV, in 122 cases, and in r²SCAN+rVV10 by a mean 0.02 eV (1% of their mean size) and at most 0.15 eV, in 122 cases. It didn't repeat the formation energies.", "On lattice sites, a larger slab moved those differences in rev-vdW-DF2 by a mean 0.11 eV (13% of their mean size) and at most 0.53 eV, in 18 cases, and the formation energies by a mean 0.09 eV (5% of their mean size) and at most 0.59 eV, in 20 cases.", "Between the atoms, a larger slab moved those differences in rev-vdW-DF2 by a mean 0.08 eV (4% of their mean size) and at most 0.37 eV, in 9 cases, and the formation energies by a mean 0.05 eV (4% of their mean size) and at most 0.20 eV, in 9 cases.", "With three times the starts, on the same potential, 1 of 119 states and 1 of 15 tops were new or over 0.05 eV lower."], "sites": [{"site_under_the_outermost_atoms_Å": 0.0, "the_guest_lies": "in the site", "formation_energy_eV": {"rev-vdW-DF2": 4.71, "RPBE": 4.89, "BEEF-vdW": 4.66, "r²SCAN+rVV10": 5.02, "range": "0.36 eV, 7% of their mean size", "signs": "agree"}, "energy_over_that_at_5.1_Å_eV": {"rev-vdW-DF2": -0.24, "RPBE": -0.13, "BEEF-vdW": -0.02, "r²SCAN+rVV10": -0.16, "range": "0.22 eV, 160% of their mean size", "signs": "too near zero to tell"}, "in_rev-vdW-DF2": {"move_off_the_site_Å": 0.58, "height_over_the_clean_face's_outermost_atoms_Å": -0.33, "nearest_neighbours_Å": {"Pt": [2.03, 2.08, 2.16]}, "bader_charge_e": -0.35, "largest_move_of_a_film_atom_Å": 0.25, "it_and_its_neighbours_Å": "C 0.00 0.00 -0.33; Pt -1.81 -0.45 -1.14; Pt 0.45 -1.95 -0.89; Pt -0.52 2.01 -0.92"}}, {"site_under_the_outermost_atoms_Å": 1.9, "the_guest_lies": "beside or over the vacancy, rather than in it", "formation_energy_eV": {"rev-vdW-DF2": 4.66, "RPBE": 4.79, "BEEF-vdW": 4.49, "r²SCAN+rVV10": 4.86, "range": "0.37 eV, 8% of their mean size", "signs": "agree"}, "energy_over_that_at_5.1_Å_eV": {"rev-vdW-DF2": -0.29, "RPBE": -0.23, "BEEF-vdW": -0.2, "r²SCAN+rVV10": -0.31, "range": "0.11 eV, 43% of their mean size", "signs": "agree"}, "in_rev-vdW-DF2": {"move_off_the_site_Å": 1.26, "height_over_the_clean_face's_outermost_atoms_Å": -0.62, "nearest_neighbours_Å": {"Si": [1.87], "Pt": [2.12, 2.12]}, "bader_charge_e": -0.93, "largest_move_of_a_film_atom_Å": 0.41, "it_and_its_neighbours_Å": "C 0.00 0.00 -0.62; Si -1.03 -1.46 -0.07; Pt 0.01 2.09 -0.95; Pt 2.07 0.31 -0.95"}}, {"site_under_the_outermost_atoms_Å": 3.1, "the_guest_lies": "beside or over the vacancy, rather than in it", "formation_energy_eV": {"rev-vdW-DF2": 5.04, "RPBE": 5.37, "BEEF-vdW": 5.09, "r²SCAN+rVV10": 5.44, "range": "0.40 eV, 8% of their mean size", "signs": "agree"}, "energy_over_that_at_5.1_Å_eV": {"rev-vdW-DF2": 0.09, "RPBE": 0.35, "BEEF-vdW": 0.4, "r²SCAN+rVV10": 0.26, "range": "0.31 eV, 113% of their mean size", "signs": "agree"}, "in_rev-vdW-DF2": {"move_off_the_site_Å": 0.81, "height_over_the_clean_face's_outermost_atoms_Å": -2.76, "nearest_neighbours_Å": {"Pt": [2.04, 2.08, 2.08, 2.13]}, "bader_charge_e": -0.3, "largest_move_of_a_film_atom_Å": 0.57, "it_and_its_neighbours_Å": "C 0.00 0.00 -2.76; Pt -1.21 -1.03 -1.48; Pt 1.72 -0.27 -3.89; Pt 0.98 0.68 -1.05; Pt -0.43 1.60 -4.11"}}, {"site_under_the_outermost_atoms_Å": 5.1, "the_guest_lies": "beside or over the vacancy, rather than in it", "formation_energy_eV": {"rev-vdW-DF2": 4.95, "RPBE": 5.02, "BEEF-vdW": 4.69, "r²SCAN+rVV10": 5.17, "range": "0.48 eV, 10% of their mean size", "signs": "agree"}, "in_rev-vdW-DF2": {"move_off_the_site_Å": 2.14, "height_over_the_clean_face's_outermost_atoms_Å": -3.19, "nearest_neighbours_Å": {"Si": [1.84, 1.91], "Pt": [2.03, 2.13]}, "bader_charge_e": -1.43, "largest_move_of_a_film_atom_Å": 0.49, "it_and_its_neighbours_Å": "C 0.00 0.00 -3.19; Si 0.16 -0.57 -1.44; Si 0.08 1.90 -3.07; Pt 1.47 -0.07 -4.59; Pt -1.03 -1.68 -4.00"}}], "doubts": ["Some of these results are doubtful; see the notes after them."], "notes_on_the_results": {"doubts": ["The state at 0.0 Å isn't the lowest that was found. A structure with the guest over 2.4 Å from the site lies 0.48 eV lower, in rev-vdW-DF2 on the structures' mesh, and such structures weren't sought for themselves."]}, "run_times": ["rev-vdW-DF2 single points on a crystal at several volumes in VASP, 2 runs (2 to 8 atoms): 395 to 790 s each on 16 vCPUs (AMD EPYC).", "RPBE single points on a crystal at several volumes in VASP, 2 runs (2 to 8 atoms): 23 to 208 s each on 16 vCPUs (AMD EPYC).", "BEEF-vdW single points on a crystal at several volumes in VASP, 2 runs (2 to 8 atoms): 395 to 862 s each on 16 vCPUs (AMD EPYC).", "r²SCAN+rVV10 single points on a crystal at several volumes in VASP, 2 runs (2 to 8 atoms): 367 to 845 s each on 16 vCPUs (AMD EPYC).", "a search with the learned potential PET-MAD, 5 runs (64 atoms): 40 to 96 s each on 16 vCPUs (AMD EPYC).", "rev-vdW-DF2 relaxation of a slab in VASP, with the learned potential PET-MAD choosing the steps, 10 runs (64 atoms): 586 to 1,973 s each on 16 vCPUs (AMD EPYC, Intel Xeon).", "rev-vdW-DF2 single point on a slab in VASP, with Bader's charges by critic2, 7 runs (64 atoms): 323 to 681 s each on 16 vCPUs (AMD EPYC, Intel Xeon).", "RPBE, BEEF-vdW and r²SCAN+rVV10 single points on a slab in VASP, 5 runs (64 atoms): 1,490 to 2,179 s each on 16 vCPUs (AMD EPYC, Intel Xeon).", "rev-vdW-DF2 test for spin in VASP, 5 runs (64 atoms): 930 to 7,200 s each on 16 vCPUs (AMD EPYC).", "rev-vdW-DF2 relaxation of a molecule, and its single points in four functionals, in VASP, 2 runs (2 to 5 atoms): 132 to 153 s each on 16 vCPUs (AMD EPYC)."]}